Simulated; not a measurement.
{"formula": "NaAg3O2", "space_group": "Ibam", "property": "surface energy and band edges", "of": {"face": "(0 1 1)", "terminations": ["half a plane of Na, with O at 0.72 Å beneath it as cut", "half a plane of Na, with O at 0.72 Å beneath it as cut"]}, "method": {"name": "r²SCAN on a slab, with HSE06 for the band edges that are marked so", "program": "dft", "known_error": "In our tests on ten faces, ionisation energies were on average 0.4 eV off in HSE06 and 0.8 in r²SCAN, and up to 1.1 and 1.7 too low (MgO), and seven faces' affinities 0.3 and 0.4 eV off on average, and up to 0.9 and 1.2; the surface energy is untested."}, "notes": ["The band edges are the crystal's own, and leave out the face's states in the gap, which either side may hold.", "The cut leaves half of one plane on each side, and a face that ends in a whole plane can have very different values.", "The slab's two sides end in the same planes, but their atoms may lie differently, so its energy and stress are their means, and any pair of numbers has one for each.", "The slab is bare and stoichiometric. A learned potential (PET-OMat) chose its cut and starting positions, from which r²SCAN relaxed it, with its middle held. A reconstruction may have been missed.", "The remaining notes are on the crystal's structure and ground state.", "r²SCAN puts Cu's and Ag's filled d levels too high, so such a compound's gap is typically 0.8 to 1.5 eV too narrow, and can close."], "caution": "Some of these results are doubtful; see the notes after them.", "structure": {"cell": {"a": 6.115, "b": 10.451, "c": 5.953}, "sites": [["Na", "4a", 0, 0, 0.25], ["Ag", "4d", 0.5, 0, 0], ["Ag", "8e", 0.25, 0.25, 0.25], ["O", "8j", 0.2107, 0.1103, 0]], "relaxed_in": "r²SCAN", "starting_structure": "a measured one from the Crystallography Open Database", "slab": {"atoms": 96, "thickness_A": 20.7, "surface_cell": {"a": 6.75, "b": 10.97, "gamma": 96.3}}}, "values": {"mean_surface_energy_J_per_m2": 0.87, "ionisation_energy_eV": [4.0, 3.74], "electron_affinity_eV": [3.05, 2.8], "ionisation_energy_hse06_eV": [4.43, 4.15], "electron_affinity_hse06_eV": [2.65, 2.38], "empty_surface_states_below_conduction_bottom_eV": 0.47, "mean_tensile_surface_stress_averaged_over_directions_N_per_m": 1.0, "outer_atoms_move_out_from_slab_middle_A": [{"Na": 0.1}, {"Na": 0.14}]}, "ground_state": {"method": "r²SCAN", "program": "dft", "energy_above_hull_meV_per_atom": 0, "magnetic_order": "none"}, "notes_on_the_results": {"notes": ["Relaxing moves Ag atoms by up to 1.3 Å, so the values are of a face that has rearranged, and may no longer end as it was cut.", "The cut breaks 5.4 Ag–O (2.10 Å) and 5.4 Na–O (2.28 Å) bonds per nm², besides 8.2 Ag–Ag (2.98 Å) contacts, for the two new faces together.", "Another cut of this face gives 0.88 J/m²."]}, "run_times": {"this_property": ["The learned potential PET-OMat, first guess at the structure, which DFT may not use (12 atoms): 9 s on 4 vCPUs (Intel Xeon).", "The learned potential PET-OMat, screening and relaxations of candidate slabs, 3 runs (at most 128 atoms): from 82 s (1 face) to 5.2 min (12 faces) on 16 vCPUs, summing to 8.7 min.", "r²SCAN single point, 15 runs: from 9 s (24 atoms, 105 k-points) to 3.5 min (72 atoms, 15 k-points, cell with vacuum) on 16 vCPUs, summing to 19 min.", "r²SCAN single point, 7 runs: from 22 s (12 atoms, 175 k-points) to 57 s (24 atoms, 25 k-points, cell with vacuum) on 4 vCPUs (Intel Xeon), summing to 4.3 min.", "r²SCAN relaxation in a fixed cell (24 atoms, 16 k-points, cell with vacuum, 5 steps): 37 s on 4 vCPUs (AMD EPYC 9R45).", "r²SCAN relaxation in a fixed cell, 7 runs (cell with vacuum): from 10 s (24 atoms, 16 k-points, 4 steps) to 5.4 min (72 atoms, 12 k-points, 9 steps) on 16 vCPUs, summing to 16 min.", "r²SCAN single point with band energies, 4 runs (cell with vacuum): from 42 s (36 atoms, 25 k-points, bands at 26 k-points) to 8.2 min (96 atoms, 15 k-points, bands at 17 k-points) on 16 vCPUs, summing to 16 min.", "r²SCAN single point with band energies, 2 runs (12 atoms, bands at 1 k-point): 5 s (5×5×5 k-mesh) and 11 s (75 k-points) on 4 vCPUs.", "HSE06 single point with band energies (12 atoms, 75 k-points, bands at 1 k-point): 40 s on 16 vCPUs (Intel Xeon).", "HSE06 single point, 4 runs (cell with vacuum): from 63 s (24 atoms, 9 k-points) to 12 min (72 atoms, 6 k-points) on 16 vCPUs (Intel Xeon), summing to 25 min.", "Together these used 23 vCPU-hours.", "These runs were for 5 cuts of its faces together."]}}